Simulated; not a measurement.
{"formula": "Tb2Al3Ge4", "space_group": "Cmce", "property": "electron–phonon coupling and superconductivity", "method": {"name": "An attempt at harmonic phonons and their coupling to the electrons by linear response in r²SCAN, without spin–orbit coupling, and then at the isotropic Eliashberg equations, with an assumed μ* of 0.13, the conventional value (arXiv:cond-mat/9604124), which we take at the phonons' root mean square energy", "program": "our DFT code", "known_error": "In our tests, several metals that have been made had an imaginary phonon in PBEsol, and of the 48 that didn't, three had one in r²SCAN."}, "notes": ["Our DFT code relaxed the crystal again in r²SCAN, where its volume is the same. Linear response gave its harmonic phonons and their coupling to the electrons, on a mesh that stands for a supercell 14 Å wide. The electrons' smearing of 0.4 eV, with which the phonons were calculated, can hide a weak charge-density wave. For the sums over the Fermi surface, the phonons and their coupling were interpolated onto a much denser mesh.", "The 4f moments of Tb, which would break the pairs and could remove any transition, are left out.", "The remaining notes are on the crystal's structure and ground state.", "Tb is calculated as trivalent, with its 4f electrons held in the core, so their moment and levels are left out. Its PAW file is pslibrary's, regenerated with an added f projector that was set by agreement with VASP."], "caution": "Some of these results are doubtful; see the notes after them.", "values": {"electron_phonon_coupling_lambda": null, "superconducting_temperature_without_4f_moments_K": null}, "structure": {"cell": {"a": 6.022, "b": 14.667, "c": 7.838}, "sites": [["Tb", "8f", 0, 0.1144, 0.419], ["Al", "4a", 0, 0, 0], ["Al", "8e", 0.25, 0.2845, 0.25], ["Ge", "8e", 0.25, 0.4552, 0.25], ["Ge", "8f", 0, 0.1866, 0.0545]], "relaxed_in": "r²SCAN", "starting_structure": "a calculated one from the Materials Project"}, "ground_state": {"method": "r²SCAN", "program": "our DFT code", "energy_above_hull_meV_per_atom": 55, "magnetic_order_without_4f_moments": "none"}, "notes_on_the_results": {"notes": ["No value is given. Its phonons are real at the calculated wavevectors but come out imaginary between them, as they do in a crystal that is nearly unstable, or on a mesh that is too coarse. There were 2 runs, in which the phonons' mesh, the k-points and the Fermi surface's mesh stood for supercells of the following widths. At 12, 35 and 93 Å, some phonons came out imaginary between the calculated wavevectors, and λ was 0.42. At 14, 28 and 112 Å, some phonons came out imaginary between the calculated wavevectors, and λ was 0.44. No larger mesh was tried, by our limits on a calculation's memory and time.", "The run's numbers follow all the same. They may be far off.", "Coupling: λ = 0.44, with 0.22 states per eV per atom at r²SCAN's Fermi level. The phonons that couple have a logarithmic mean of 11.6 meV and a root mean square of 16.5 meV, so λ⟨ω²⟩ = 119 meV². That product goes inversely as the mass of the atoms that move, so it weighs light atoms most, and compares the strength of scattering only between crystals of like masses. The highest phonon is 45.2 meV.", "Phonons under 11.5 meV give half of λ. By wavevector, the 42% of the zone that couples most strongly gives half. The three lowest of the 54 branches give 21%. By the atoms that move, Tb gives 0.15, Al gives 0.10 and Ge gives 0.19.", "Transition: the isotropic Eliashberg equations give 0.38 K with an assumed repulsion of μ* = 0.13 at the phonons' root mean square energy, 0.78 K with 0.10 and 0.16 K with 0.16. McMillan's formula gives 0.46 K, and Allen and Dynes's 0.47 K.", "The anisotropic equations, which let the gap vary over the Fermi surface as it can in a clean crystal, and follow the density of states away from the Fermi level, give 0.45 K. At a quarter of that temperature, the middle 90% of the states at the Fermi level have gaps of 0.042 to 0.092 meV, a spread of 83% of their mean. With a transition under 1 K, that spread is unsure, and isn't among the values.", "The coupling makes the electrons 1 + λ = 1.44 times as heavy, and with that their heat capacity over the temperature is γ = 6.63 mJ/(mol K²) per formula unit. The bands alone give a plasma energy of E = 3.6 eV and a Fermi speed of v = 0.67 × 10⁶ m/s, in the mean over directions. Without defects, the London penetration depth is then ħc√(1 + λ)/E = 65 nm. Mitrović's fit gives a superconducting gap of Δ = 0.0585 meV for the isotropic transition, and so a coherence length of ħv/(πΔ(1 + λ)) = 1670 nm.", "With an eighth of the points on the mesh for the Fermi surface, λ comes out within 1%, and the transition within 0.1 K. The full mesh's density of states is within 3% of the converged one. These numbers are from the run at 14, 28 and 112 Å. At q = (0, 1, 0), q = (0.5, 0.5, 0) and q = (0.5, 0.5, 0.5) in the reciprocal axes of the cell that is given, where a distortion would double the primitive cell, the phonons are merely interpolated, so an instability there could be missed. The usual correction of the interpolated phonons, from a finer mesh of k-points, couldn't be had, so they are interpolated plainly, which can put λ a fifth or more off."]}, "run_times": {"this_property": ["Our DFT code, r²SCAN single point (18 atoms, 36 k-points): 19 s on 4 vCPUs (Intel Xeon).", "Our DFT code, r²SCAN single point (18 atoms, 300 k-points): 23 s on 16 vCPUs (Intel Xeon).", "Our DFT code, r²SCAN relaxation (18 atoms, 120 k-points, 2 steps): 17 s on 16 vCPUs (Intel Xeon).", "Our DFT code, r²SCAN DFPT electron–phonon coupling with its ground state, Boltzmann resistivity and Eliashberg equations, 2 runs (18 atoms, 6-point q-mesh, 3,072-point fine k- and q-mesh): 55 min (162 k-points) and 2.4 h (48 k-points) on 60 vCPUs (Intel Xeon).", "Together these used 200 vCPU-hours."]}}